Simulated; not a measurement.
{"formula": "ZrSn2", "space_group": "Fddd", "property": "phonon-limited electrical resistivity", "method": {"name": "Harmonic phonons and their coupling to the electrons by linear response in PBEsol, with spin–orbit coupling, and then the Boltzmann equation, whose result our own script scales to the converged plasma energy", "program": "dft", "known_error": "In our tests on 16 heavy metals it gave 0.6 to 1.3 times the measured resistivities, and typically 0.85 times."}, "notes": ["The mesh of phonons stands for a supercell 11 Å wide. The electrons' smearing of 0.4 eV, with which the phonons were calculated, can hide a weak charge-density wave. For the sums over the Fermi surface, the phonons and their coupling were interpolated onto a much denser mesh.", "The resistivity that is given without an axis is the inverse of the conductivity's mean over directions, the mean free path is a mean too, and the plasma energy a root mean square.", "In our tests on 19 superconductors, which were without spin–orbit coupling, λ in PBEsol missed the value inferred from experiment by a factor of 1.4 on average.", "It's in PBEsol since we don't run r²SCAN's linear response with spin–orbit coupling."], "caution": "Some of these results are doubtful; see the notes after them.", "values": {"resistivity_300K_microohm_cm": 16, "resistivity_by_axis_300K_microohm_cm": {"a": 14, "b": 17, "c": 16}, "resistivity_rise_300K_percent_per_K": 0.36, "resistivity_77K_microohm_cm": 2.6, "resistivity_of_8nm_wire_along_best_of_three_axes_300K_microohm_cm": 33, "current_weighted_mean_free_path_300K_nm": 13, "drude_lifetime_300K_fs": 15, "electronic_thermal_conductivity_by_wiedemann_franz_300K_W_per_m_K": 47, "plasma_energy_eV": 4.5, "plasma_energy_by_axis_eV": {"a": 4.7, "b": 4.5, "c": 4.3}, "root_mean_square_fermi_speed_1e6_m_per_s": 0.71, "states_of_both_spins_at_fermi_level_per_eV_per_atom": 0.35, "electron_phonon_coupling_lambda": 0.26, "transport_electron_phonon_coupling": 0.27, "phonon_energy_below_which_half_of_the_transport_coupling_lies_meV": 15, "phonon_energy_below_which_half_of_the_resistivity_at_77K_lies_meV": 13}, "structure": {"origin_choice": 2, "cell": {"a": 5.692, "b": 9.658, "c": 9.952}, "sites": [["Zr", "8a", 0.125, 0.125, 0.125], ["Sn", "16f", 0.125, 0.456, 0.125]], "relaxed_in": "r²SCAN", "starting_structure": "a calculated one from the Materials Project"}, "ground_state": {"method": "r²SCAN", "program": "dft", "energy_above_hull_meV_per_atom": 0, "magnetic_order": "none"}, "notes_on_the_results": {"notes": ["The values aren't for the structure given, but for the one to which it relaxes again in PBEsol without spin–orbit coupling, where its volume is 2.8% smaller.", "In μΩ cm, the resistivity is 1207 times the transport coupling, λ_tr, over the square of the plasma energy in eV, times 0.97 for how fully 300 K excites the phonons, and times 1.00 for the rest: the current favours the states that scatter least, and the bands change within kT of the Fermi level. The rise with temperature and the value at 77 K are by Ziman's formula, which at 77 K lay 10 to 80% above the full Boltzmann equation in our tests.", "The wire is a square one along a, the best of three directions at right angles, whose walls scatter every electron diffusely. Wires in other directions may differ: in our two tests on cubic metals, they gave up to 7% more in NiAl, and about twice as much in ReO₃.", "The mean free path isn't scaled to the converged plasma energy, and its convergence with the mesh for the Fermi surface wasn't checked. With an eighth of the points on the mesh for the Fermi surface, the resistivity comes out 1% lower, and changes by up to 2% along single directions, and the wire's differs by under 1%. The full mesh's density of states is within 3% of the converged one. The phonons' own mesh wasn't refined.", "The remaining notes are on the crystal's structure and ground state.", "Learned potentials relaxed some other structures of this formula and put them higher, and DFT didn't calculate them, so one may still be lower."]}, "run_times": {"this_property": ["PBEsol single point, 2 runs (6 atoms): 5 s (4×4×4 k-mesh) and 15 s (9×9×9 k-mesh) on 4 vCPUs (Intel Xeon 6975P-C).", "PBEsol relaxation (6 atoms, 288 k-points, 6 steps): 20 s on 4 vCPUs (Intel Xeon Platinum 8259CL).", "PBEsol+SOC DFPT electron–phonon coupling with its ground state, Boltzmann resistivity and Eliashberg equations (6 atoms, 6×6×6 k-mesh, 2×2×2 q-mesh, 16×16×16 fine k- and q-mesh): 27 min on 60 vCPUs (Intel Xeon).", "Together these used 27 vCPU-hours."]}}